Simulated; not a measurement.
{"formula": "Mg2Zr7", "space_group": "P-31m", "property": "a calculation that gave no result", "of": {"calculation": "magnetocrystalline anisotropy", "settings": {"functional": "r2SCAN", "self-consistent": false}}, "method": {"name": "magnetocrystalline anisotropy, for the crystal as relaxed in r²SCAN", "program": "dft"}, "notes": ["The remaining notes are on the crystal's structure and ground state.", "r²SCAN can give a metal moments that are too large, or that the real one lacks, and can choose the wrong order."], "structure": {"cell": {"a": 5.599, "c": 7.765}, "sites": [["Mg", "2c", "1/3", "2/3", 0], ["Zr", "1a", 0, 0, 0], ["Zr", "6k", 0.3334, 0, 0.3383]], "relaxed_in": "r²SCAN", "starting_structure": "a calculated one from the Alexandria database"}, "ground_state": {"method": "r²SCAN", "program": "dft", "energy_above_hull_meV_per_atom": 109, "magnetic_order": "antiferromagnetic"}, "notes_on_the_results": {"notes": ["The anisotropy is not settled, since the spins' response to spin–orbit coupling could not be solved."]}, "run_times": {"this_calculation": ["r²SCAN single point with force-theorem magnetic anisotropy, stopped by an error (18 atoms, 96 k-points, spin-polarised): 85 s on 16 vCPUs (Intel Xeon)."]}}